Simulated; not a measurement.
{"material": "amorphous Al₀.₉Hf₀.₁O₁.₅₅ on monolayer WS₂", "family": "amorphous insulators on monolayer channels", "design": {"channel": "WS2", "host": "Al", "guest": "Hf", "share": 0.1, "nitrogen": 0}, "what": "one periodic stack of amorphous Al₀.₉Hf₀.₁O₁.₅₅ and monolayer WS₂, with two interfaces", "formula": "Al46Hf5W12H8O83S24", "method": "A stack is periodic, with one perfect trigonal prismatic sheet of 12 formula units between the two faces of a film of the insulator. The film was melted and quenched alone by the learned potential PET-MAD, with every mass set to 25 u, and four hydrogens on each face, which extra anions balance (two H₂O in an oxide). Restraints kept it within 21 Å, the anions apart, and each hydrogen on an anion near its face. That potential, with D3's dispersion, laid the sheet on the film and set the stack's height. Then r²SCAN+rVV10 relaxed its atoms for up to about eight steps at Γ, and r²SCAN at one other k-point lined up the sheet and the film's middle by the potentials at their atoms. The insulator's edges are medians over 6 cells of the glass alone, which PET-MAD quenched and r²SCAN relaxed. They are from PBE0 with 1/ε∞ of exact exchange, in one snapshot of PET-MAD's zero-point and 300 K vibrations. The sheet is cut from the 2H crystal, as r²SCAN+rVV10 relaxes that. Its edges are the free sheet's in HSE06, each moved as spin–orbit coupling moves r²SCAN's. The code is our DFT code, but for the crystal, the spin–orbit shifts and the glass's ε∞, which are VASP's.", "check_against_measurements": {"summary": "This method failed its check, against 20 barriers for holes by photoemission on MoS₂ and WS₂ of one or more layers. A change of insulator was 1.31 eV off (root mean square), where 0.5 was allowed and predicting no change gives 1.28. The values were 1.0 eV off, and the worst, one each of TiO₂ and ZnO, 2.5 eV. Three changes of channel on silica were 0.95 eV off, against 0.57. Six conduction edges by internal photoemission were from 0.4 eV too low to 1.4 eV too high. These figures are from before hydrogen was tethered to the anions in the melt. The channel's gap, which the barrier for electrons subtracts, is unchecked, as are the density, the permittivity and the bonds.", "properties": {}}, "caveats": ["The barriers rest on the dipoles of the film's faces, which the potential and the assumed amount of hydrogen set, and the standard errors leave that out. The potential feels no long-range field, and nothing keeps a film unpolarised. So a stack's barriers are for the film's middle, between faces whose own can differ by 2 eV. An insulator that is grown on a sheet may meet it quite differently, and its screening of the sheet's gap isn't included.", "A stack has a gap if r²SCAN gives it over 0.3 eV at its one k-point. The others are averaged in, and the mean is unsound if they are the majority.", "By our own rule, a cell is partly crystallised if its cations' strongest Bragg peak is over half a perfect crystal's. Glassy ones have 0.15 to 0.4 of it, and some lie between.", "The hybrid's gaps of these glasses can miss those of real films by about 2 eV either way. Silica's is 9.9 eV against a measured 8.9 (Afanas'ev and Stesmans, 2000).", "The quick quench leaves defects in some films, such as molecules of water, or silicon with under four anions."], "against_photoemission": "This very pair wasn't compared. In the check's Al₂O₃ on monolayer WS₂, the barrier for holes is 0.32 eV above one group's measured value. This design may miss by another amount.", "this_stack": {"electron_barrier_ev": 1.677, "hole_barrier_ev": 3.337, "r2scan_gap_at_one_k_point_ev": 2.431}, "mean_of_all_stacks": {"electron_barrier_ev": 1.813, "hole_barrier_ev": 3.204, "percent_with_a_gap": 100.0}, "partly_crystallised": false, "strongest_bragg_peak_of_the_cations": 0.204, "closest_pair_across_without_hydrogen": {"atoms": "S–O", "angstrom": 2.85}, "hydrogens_on_no_anion": 0, "oxygens_with_two_or_more_hydrogens": 0, "quench_ps": 14.4, "structure_from_learned_potential": {"lattice_angstrom": [[10.97, 0.0, 0.0], [-5.485, 9.5, 0.0], [0.0, 0.0, 26.315]], "sites_fractional": [["W", 0.1751, 0.6549, 0.0556], ["S", 0.842, 0.3229, 0.9965], ["S", 0.8423, 0.3205, 0.1155], ["W", 0.3422, 0.9886, 0.0546], ["S", 0.0085, 0.654, 0.9962], ["S", 0.0098, 0.657, 0.1151], ["W", 0.1776, 0.1563, 0.0535], ["S", 0.8417, 0.8225, 0.9958], ["S", 0.8439, 0.8249, 0.1148], ["W", 0.3428, 0.4897, 0.0548], ["S", 0.0088, 0.1566, 0.9952], ["S", 0.0136, 0.1571, 0.1124], ["W", 0.5096, 0.8227, 0.0554], ["S", 0.1746, 0.4886, 0.9963], ["S", 0.1762, 0.4886, 0.1146], ["W", 0.5092, 0.323, 0.0549], ["S", 0.1757, 0.9878, 0.9948], ["S", 0.1759, 0.9895, 0.1131], ["W", 0.6765, 0.6566, 0.0558], ["S", 0.3442, 0.3246, 0.9949], ["S", 0.3419, 0.3228, 0.1133], ["W", 0.8426, 0.9894, 0.055], ["S", 0.5104, 0.6567, 0.9962], ["S", 0.5084, 0.656, 0.1147], ["W", 0.6753, 0.1554, 0.0556], ["S", 0.3422, 0.8207, 0.996], ["S", 0.3424, 0.8231, 0.1144], ["W", 0.8422, 0.4889, 0.0563], ["S", 0.5096, 0.1561, 0.9958], ["S", 0.5071, 0.1554, 0.1143], ["W", 0.0085, 0.8217, 0.0548], ["S", 0.6767, 0.49, 0.9965], ["S", 0.6743, 0.4888, 0.1151], ["W", 0.009, 0.3228, 0.0552], ["S", 0.6755, 0.9892, 0.996], ["S", 0.6764, 0.9892, 0.1147], ["O", 0.2246, 0.9993, 0.462], ["Al", 0.7335, 0.6037, 0.6732], ["O", 0.8713, 0.6883, 0.2955], ["O", 0.0569, 0.8742, 0.3683], ["Al", 0.5375, 0.5977, 0.5078], ["Al", 0.2481, 0.0665, 0.252], ["O", 0.6035, 0.4244, 0.6591], ["O", 0.2961, 0.3096, 0.5325], ["O", 0.3013, 0.6449, 0.2771], ["O", 0.1183, 0.4342, 0.5882], ["O", 0.268, 0.027, 0.5648], ["O", 0.9241, 0.1885, 0.7189], ["Al", 0.6848, 0.3268, 0.4968], ["O", 0.0824, 0.165, 0.6234], ["O", 0.3523, 0.9212, 0.6726], ["O", 0.4664, 0.7807, 0.7029], ["O", 0.0044, 0.2305, 0.5283], ["O", 0.7453, 0.0843, 0.362], ["Al", 0.846, 0.1451, 0.4944], ["Al", 0.416, 0.3168, 0.6882], ["O", 0.0378, 0.1281, 0.3734], ["O", 0.348, 0.0238, 0.3518], ["O", 0.355, 0.2594, 0.6251], ["Al", 0.7534, 0.2396, 0.3346], ["Al", 0.9854, 0.7823, 0.7644], ["Al", 0.7284, 0.7013, 0.3255], ["Al", 0.4542, 0.1197, 0.5556], ["Al", 0.8925, 0.2311, 0.2351], ["O", 0.3186, 0.5932, 0.8972], ["Al", 0.3535, 0.6009, 0.8341], ["O", 0.1232, 0.9684, 0.6567], ["Al", 0.8343, 0.2862, 0.7344], ["O", 0.5047, 0.8604, 0.3204], ["Al", 0.4475, 0.2068, 0.3476], ["Al", 0.4551, 0.8601, 0.6441], ["O", 0.7092, 0.2859, 0.7837], ["O", 0.0948, 0.6583, 0.3189], ["O", 0.5924, 0.2361, 0.6008], ["Al", 0.509, 0.1955, 0.7785], ["O", 0.8049, 0.8923, 0.3276], ["O", 0.9222, 0.3866, 0.3511], ["O", 0.3703, 0.5209, 0.6313], ["Al", 0.6902, 0.9751, 0.305], ["Al", 0.7546, 0.8667, 0.5076], ["Hf", 0.3012, 0.8277, 0.3153], ["O", 0.2242, 0.319, 0.4477], ["O", 0.4932, 0.98, 0.5572], ["Al", 0.1851, 0.8925, 0.5157], ["O", 0.2613, 0.8013, 0.3972], ["O", 0.2619, 0.7777, 0.5009], ["O", 0.9326, 0.6887, 0.8198], ["Al", 0.4491, 0.6067, 0.691], ["Al", 0.9928, 0.9742, 0.337], ["Al", 0.0036, 0.2516, 0.5943], ["O", 0.6239, 0.2776, 0.3452], ["O", 0.0691, 0.2951, 0.2616], ["O", 0.5523, 0.5071, 0.5642], ["Al", 0.3753, 0.2952, 0.4684], ["O", 0.9427, 0.415, 0.2383], ["O", 0.9927, 0.4609, 0.7494], ["O", 0.1002, 0.6524, 0.6541], ["Hf", 0.1104, 0.475, 0.3023], ["O", 0.3573, 0.5746, 0.5219], ["O", 0.1507, 0.8086, 0.7381], ["O", 0.6726, 0.135, 0.7011], ["O", 0.4874, 0.2145, 0.7123], ["O", 0.6341, 0.9401, 0.6271], ["O", 0.7448, 0.6901, 0.4875], ["Al", 0.2262, 0.9451, 0.4014], ["O", 0.3469, 0.7315, 0.6], ["O", 0.899, 0.2516, 0.4376], ["Al", 0.6816, 0.0831, 0.5732], ["O", 0.7578, 0.4147, 0.4398], ["O", 0.791, 0.8064, 0.5691], ["O", 0.9936, 0.942, 0.7567], ["Hf", 0.3549, 0.8488, 0.7498], ["O", 0.4936, 0.2335, 0.5012], ["Al", 0.9659, 0.6838, 0.3564], ["Al", 0.3795, 0.4079, 0.5875], ["O", 0.3562, 0.252, 0.393], ["Al", 0.2229, 0.567, 0.6321], ["O", 0.776, 0.6379, 0.3794], ["O", 0.0182, 0.7739, 0.5316], ["O", 0.7452, 0.151, 0.2753], ["O", 0.4555, 0.4713, 0.7264], ["Al", 0.631, 0.2596, 0.6701], ["O", 0.8987, 0.0886, 0.2091], ["Al", 0.2105, 0.2862, 0.3831], ["O", 0.4468, 0.0165, 0.7886], ["Al", 0.1641, 0.6808, 0.445], ["O", 0.6279, 0.8593, 0.2464], ["O", 0.2762, 0.9258, 0.2575], ["O", 0.5668, 0.7779, 0.507], ["O", 0.2154, 0.1535, 0.2033], ["O", 0.0804, 0.0305, 0.2799], ["O", 0.8486, 0.9634, 0.6683], ["O", 0.7704, 0.012, 0.5419], ["O", 0.5603, 0.6187, 0.303], ["O", 0.2421, 0.2316, 0.7245], ["O", 0.8761, 0.6514, 0.7162], ["O", 0.4355, 0.2868, 0.8065], ["Al", 0.9586, 0.5508, 0.6964], ["O", 0.9945, 0.621, 0.4156], ["Al", 0.1974, 0.1009, 0.6089], ["Al", 0.4842, 0.7133, 0.2824], ["O", 0.8129, 0.6088, 0.6145], ["O", 0.729, 0.2042, 0.5177], ["Al", 0.8793, 0.1048, 0.402], ["O", 0.2466, 0.4317, 0.8003], ["O", 0.2713, 0.6726, 0.7936], ["O", 0.8321, 0.1915, 0.6161], ["O", 0.5205, 0.6729, 0.8097], ["O", 0.6385, 0.6923, 0.667], ["Hf", 0.1743, 0.405, 0.5041], ["O", 0.526, 0.4754, 0.458], ["Al", 0.7821, 0.0817, 0.6717], ["Al", 0.6616, 0.4426, 0.5921], ["O", 0.8134, 0.3871, 0.6819], ["O", 0.2429, 0.5417, 0.6995], ["Al", 0.0689, 0.1451, 0.2318], ["Al", 0.1691, 0.5082, 0.7592], ["Al", 0.4052, 0.7685, 0.5339], ["Hf", 0.0405, 0.0806, 0.7049], ["O", 0.2085, 0.4212, 0.3503], ["Al", 0.9297, 0.4278, 0.4196], ["Al", 0.8458, 0.6791, 0.5491], ["O", 0.7607, 0.4771, 0.5354], ["O", 0.3822, 0.2217, 0.2863], ["Al", 0.1667, 0.8374, 0.6698], ["Al", 0.3419, 0.3523, 0.7756], ["O", 0.8335, 0.9945, 0.4552], ["Al", 0.7123, 0.5563, 0.4386], ["O", 0.1025, 0.5017, 0.4569], ["Al", 0.7304, 0.8401, 0.6257], ["H", 0.6938, 0.8735, 0.2196], ["H", 0.4156, 0.3093, 0.2685], ["H", 0.8847, 0.4556, 0.2312], ["H", 0.9252, 0.7326, 0.2655], ["H", 0.5992, 0.6754, 0.8265], ["H", 0.9692, 0.7293, 0.8524], ["H", 0.7508, 0.3701, 0.8043], ["H", 0.3372, 0.6768, 0.9152]]}, "structure_after_r2scan": {"lattice_angstrom": [[10.97, 0.0, 0.0], [-5.485, 9.5, 0.0], [0.0, 0.0, 26.315]], "sites_fractional": [["W", 0.2176, 0.6068, 0.0562], ["S", 0.8845, 0.2743, 0.9962], ["S", 0.8841, 0.2748, 0.115], ["W", 0.3846, 0.9416, 0.0559], ["S", 0.0526, 0.6078, 0.996], ["S", 0.0513, 0.6084, 0.1155], ["W", 0.2189, 0.1082, 0.0546], ["S", 0.8849, 0.7735, 0.9955], ["S", 0.8848, 0.775, 0.1148], ["W", 0.3846, 0.4405, 0.0556], ["S", 0.0513, 0.1083, 0.995], ["S", 0.0515, 0.1057, 0.1131], ["W", 0.5515, 0.774, 0.0556], ["S", 0.2173, 0.4401, 0.9965], ["S", 0.2178, 0.4396, 0.1158], ["W", 0.5521, 0.2749, 0.0549], ["S", 0.2186, 0.9406, 0.9956], ["S", 0.2178, 0.9426, 0.1151], ["W", 0.7179, 0.6076, 0.0553], ["S", 0.3858, 0.2756, 0.9951], ["S", 0.3857, 0.2738, 0.1143], ["W", 0.8842, 0.9407, 0.0546], ["S", 0.5506, 0.6073, 0.9958], ["S", 0.5515, 0.6073, 0.1152], ["W", 0.7175, 0.107, 0.0556], ["S", 0.3843, 0.7749, 0.9971], ["S", 0.385, 0.7745, 0.1157], ["W", 0.885, 0.4419, 0.0555], ["S", 0.5512, 0.1071, 0.9959], ["S", 0.5515, 0.1085, 0.1153], ["W", 0.052, 0.7747, 0.0554], ["S", 0.719, 0.4418, 0.9956], ["S", 0.7179, 0.4412, 0.1151], ["W", 0.0511, 0.2737, 0.0556], ["S", 0.7168, 0.9407, 0.9955], ["S", 0.7184, 0.9401, 0.1148], ["O", 0.2122, 0.0062, 0.4619], ["Al", 0.7212, 0.6159, 0.6737], ["O", 0.8613, 0.6968, 0.2952], ["O", 0.0488, 0.8859, 0.3672], ["Al", 0.5266, 0.6104, 0.508], ["Al", 0.2435, 0.08, 0.2524], ["O", 0.5909, 0.4368, 0.6592], ["O", 0.2839, 0.3203, 0.5325], ["O", 0.2926, 0.6561, 0.2767], ["O", 0.108, 0.4455, 0.5886], ["O", 0.2564, 0.0388, 0.5648], ["O", 0.9112, 0.2009, 0.7187], ["Al", 0.6738, 0.3406, 0.4968], ["O", 0.0694, 0.1756, 0.6226], ["O", 0.3396, 0.9325, 0.6731], ["O", 0.4548, 0.7931, 0.703], ["O", 0.9918, 0.2432, 0.5279], ["O", 0.7379, 0.0948, 0.3611], ["Al", 0.833, 0.1572, 0.4939], ["Al", 0.4038, 0.3307, 0.6882], ["O", 0.0295, 0.14, 0.3733], ["O", 0.3391, 0.0357, 0.3521], ["O", 0.3422, 0.2723, 0.6253], ["Al", 0.747, 0.2498, 0.3334], ["Al", 0.9738, 0.7959, 0.7646], ["Al", 0.7198, 0.7124, 0.3249], ["Al", 0.442, 0.1319, 0.5552], ["Al", 0.8886, 0.2439, 0.2332], ["O", 0.2986, 0.5934, 0.8967], ["Al", 0.3394, 0.6165, 0.834], ["O", 0.1111, 0.9805, 0.6567], ["Al", 0.8204, 0.2975, 0.7342], ["O", 0.4976, 0.8723, 0.3201], ["Al", 0.44, 0.2187, 0.3483], ["Al", 0.443, 0.8725, 0.6445], ["O", 0.6957, 0.2952, 0.7839], ["O", 0.0864, 0.6705, 0.3182], ["O", 0.5796, 0.2482, 0.6008], ["Al", 0.4953, 0.2062, 0.7786], ["O", 0.7982, 0.9038, 0.3262], ["O", 0.9137, 0.3983, 0.3505], ["O", 0.359, 0.5329, 0.6321], ["Al", 0.6834, 0.9859, 0.3042], ["Al", 0.7428, 0.8796, 0.5073], ["Hf", 0.293, 0.8387, 0.3152], ["O", 0.214, 0.3314, 0.4475], ["O", 0.4813, 0.9927, 0.5568], ["Al", 0.1731, 0.9022, 0.5161], ["O", 0.253, 0.8119, 0.3969], ["O", 0.2497, 0.7871, 0.501], ["O", 0.9196, 0.7056, 0.8206], ["Al", 0.4373, 0.6192, 0.6915], ["Al", 0.9859, 0.9874, 0.3363], ["Al", 0.9913, 0.2633, 0.594], ["O", 0.6157, 0.2845, 0.3449], ["O", 0.0629, 0.3067, 0.2617], ["O", 0.5394, 0.5191, 0.5644], ["Al", 0.3653, 0.3091, 0.4685], ["O", 0.9354, 0.4263, 0.2373], ["O", 0.9789, 0.4718, 0.7493], ["O", 0.0876, 0.6648, 0.6544], ["Hf", 0.1023, 0.4867, 0.3017], ["O", 0.3457, 0.5847, 0.5235], ["O", 0.1379, 0.8207, 0.7384], ["O", 0.6596, 0.1468, 0.7005], ["O", 0.4748, 0.2277, 0.7126], ["O", 0.6215, 0.9521, 0.627], ["O", 0.7332, 0.7029, 0.4875], ["Al", 0.2165, 0.9551, 0.4011], ["O", 0.3355, 0.7438, 0.6004], ["O", 0.8865, 0.2631, 0.437], ["Al", 0.6695, 0.0957, 0.5729], ["O", 0.7476, 0.4289, 0.44], ["O", 0.7779, 0.8189, 0.5692], ["O", 0.9818, 0.9555, 0.7564], ["Hf", 0.3425, 0.8595, 0.7501], ["O", 0.4823, 0.2464, 0.501], ["Al", 0.9574, 0.6953, 0.3556], ["Al", 0.3658, 0.4209, 0.5873], ["O", 0.3482, 0.2646, 0.3935], ["Al", 0.2118, 0.5789, 0.6324], ["O", 0.7674, 0.6518, 0.3795], ["O", 0.0059, 0.7862, 0.5324], ["O", 0.7421, 0.1616, 0.274], ["O", 0.4441, 0.4843, 0.7275], ["Al", 0.6178, 0.272, 0.6701], ["O", 0.9009, 0.1073, 0.205], ["Al", 0.2022, 0.2987, 0.383], ["O", 0.4339, 0.0271, 0.7887], ["Al", 0.1548, 0.6912, 0.4444], ["O", 0.6188, 0.87, 0.2456], ["O", 0.2705, 0.9387, 0.2578], ["O", 0.5541, 0.7893, 0.5067], ["O", 0.215, 0.1694, 0.2036], ["O", 0.075, 0.0448, 0.2795], ["O", 0.8363, 0.9755, 0.668], ["O", 0.7567, 0.0242, 0.5413], ["O", 0.5515, 0.6313, 0.303], ["O", 0.2296, 0.2449, 0.7241], ["O", 0.864, 0.6636, 0.7166], ["O", 0.4206, 0.2959, 0.8068], ["Al", 0.946, 0.5628, 0.6965], ["O", 0.9861, 0.6326, 0.4147], ["Al", 0.1859, 0.1133, 0.6087], ["Al", 0.4753, 0.7252, 0.2819], ["O", 0.8001, 0.6216, 0.6149], ["O", 0.7181, 0.2183, 0.5178], ["Al", 0.8711, 0.1171, 0.4019], ["O", 0.2376, 0.4471, 0.8], ["O", 0.2522, 0.6834, 0.794], ["O", 0.82, 0.203, 0.6159], ["O", 0.5086, 0.7134, 0.8113], ["O", 0.6266, 0.7049, 0.6675], ["Hf", 0.163, 0.4163, 0.5041], ["O", 0.5155, 0.4888, 0.4582], ["Al", 0.7693, 0.0931, 0.6714], ["Al", 0.6489, 0.4554, 0.5924], ["O", 0.8001, 0.3994, 0.6821], ["O", 0.2309, 0.5554, 0.7], ["Al", 0.0668, 0.16, 0.2308], ["Al", 0.1553, 0.5198, 0.7594], ["Al", 0.3929, 0.779, 0.5341], ["Hf", 0.028, 0.0933, 0.7045], ["O", 0.1993, 0.4339, 0.3505], ["Al", 0.9187, 0.4396, 0.419], ["Al", 0.8334, 0.692, 0.5497], ["O", 0.748, 0.4903, 0.5356], ["O", 0.3756, 0.235, 0.2873], ["Al", 0.1543, 0.8494, 0.6702], ["Al", 0.3286, 0.3628, 0.776], ["O", 0.8229, 0.0067, 0.455], ["Al", 0.702, 0.5702, 0.4386], ["O", 0.0925, 0.5121, 0.4562], ["Al", 0.7174, 0.8514, 0.6259], ["H", 0.6805, 0.8842, 0.2173], ["H", 0.4073, 0.3225, 0.2695], ["H", 0.8772, 0.4672, 0.2309], ["H", 0.9134, 0.7361, 0.2644], ["H", 0.5908, 0.7174, 0.8258], ["H", 0.9555, 0.7449, 0.8533], ["H", 0.7379, 0.377, 0.8057], ["H", 0.3294, 0.6733, 0.9186]]}, "definitions": "The barrier for holes is the channel's valence edge less the insulator's, and that for electrons is the insulator's conduction edge less the channel's. By our own rule, the glass's valence edge passes over one filled level for every 20 anions, which in oxides usually puts it 0.2 to 0.7 eV under the highest, and with nitrogen can put it further. Its conduction edge passes over up to as many empty levels that are spread over fewer than ten atoms.", "run_times": ["r²SCAN and HSE06 on the channel in our DFT code, 2 runs (3 to 12 atoms): 22 to 28 s each on 16 vCPUs (AMD EPYC, Intel Xeon).", "melt, quench and vibrations of the glass with PET-MAD, 6 runs (120 atoms): 1,011 to 3,952 s each on 4 vCPUs (AMD EPYC, Intel Xeon).", "r²SCAN relaxation of the glass in our DFT code, 6 runs (120 atoms): 106 to 282 s each on 16 vCPUs (AMD EPYC, Intel Xeon).", "levels of the glass in our DFT code, once with HSE06 and twice with dielectric-dependent PBE0, 6 runs (120 atoms): 231 to 403 s each on 16 vCPUs (AMD EPYC, Intel Xeon).", "melt and quench of the film with PET-MAD, 16 runs (142 atoms): 1,057 to 2,315 s each on 4 vCPUs (AMD EPYC, Intel Xeon).", "relaxation of the sheet on the film with PET-MAD and D3, 16 runs (178 atoms): 296 to 749 s each on 4 vCPUs (AMD EPYC, Intel Xeon).", "r²SCAN+rVV10 relaxation of the stack in our DFT code, 16 runs (178 atoms): 71 to 181 s each on 16 vCPUs (AMD EPYC, Intel Xeon)."]}